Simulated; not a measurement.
{"formula": "Zr3N4", "space_group": "I-43d", "property": "point defect", "of": {"defect": "Cr on Zr's site"}, "method": {"name": "r²SCAN supercell at one k-point, searched from several starting structures in PBEsol, corrected for its size, and set against HSE06's band edges", "program": "VASP 6.6.1, with our DFT code for the band edges and the permittivity, and pydefect 0.10.1 for the correction", "known_error": "Twenty-nine levels of Ti to Cu, nearly all in tetrahedral semiconductors, were 0.2 eV from measured ones on average, but both in gaps of over 3.5 eV were 0.8 too high; formation energies were 0.5 eV off for Schottky and Frenkel pairs, nearly all in halides, and a like calculation of neutral oxygen vacancies was 0.8 eV off."}, "notes": ["Where Cr has a partly filled d or f shell, its levels are less sure, since r²SCAN misplaces such a shell.", "The remaining notes are on the crystal's structure and ground state.", "The measured crystal that matches it was made under high pressure, and may be only metastable at normal pressure.", "A real form can lie above another if it is made at high pressure or temperature. DFT can also misrank two forms, as r²SCAN puts rutile above anatase, and hcp Co above bcc."], "caution": "Some of these results are doubtful; see the notes after them.", "structure": {"cell": {"a": 6.776}, "sites": [["Zr", "12a", 0.375, 0, 0.25], ["N", "16c", 0.0647, 0.0647, 0.0647]], "relaxed_in": "r²SCAN", "starting_structure": "a measured one from the Crystallography Open Database"}, "values": {"host_band_gap_eV": 1.56, "stable_charges": [1, 0, -1], "transition_levels": [{"charges": "+1/0", "above_valence_band_eV": 0.33, "below_conduction_band_eV": 1.23}, {"charges": "0/-1", "above_valence_band_eV": 0.56, "below_conduction_band_eV": 1.0}], "formation_energy_with_fermi_level_at_valence_band_top_eV": {"+2": 1.71, "+1": 1.67, "0": 2.0, "-1": 2.56, "-2": 4.26}, "formation_energy_with_fermi_level_in_mid_gap_eV": 1.78, "growth_for_these_energies": {"chemical_potentials_from_elements_at_0_K_eV": {"Cr": -1.73, "Zr": -4.15}, "in_equilibrium_with": ["the phases into which the crystal would decompose, in its place", "solid Zr₄N₅ from OQMD", "solid CrN from the Materials Project"]}, "unpaired_electrons": {"+1": 1, "0": 2, "-1": 3}, "capture_of_a_carrier": {"charge_before": 0, "captures": "electron", "zero_phonon_line_eV": 1.0, "relaxation_energy_eV": 0.48, "mean_phonon_energy_meV": 57, "huang_rhys_factor": 8.3, "classical_barrier_to_nonradiative_capture_eV": 0.14, "emission_peak_if_radiative_eV": 0.52, "emission_width_at_300_K_eV": 0.43}}, "ground_state": {"method": "r²SCAN", "program": "our DFT code", "energy_above_hull_meV_per_atom": 61, "magnetic_order": "none"}, "notes_on_the_results": {"notes": ["Charges from +2 to −2 were calculated, in a supercell of 56 atoms whose images lie 9.6 Å apart. There, at one mean-value k-point, away from Γ, VASP relaxed 27 defect structures with PBEsol, and then, with r²SCAN, the best at each charge that the defect held. A relaxation stops, often at its first step in the second functional, once it is predicted to gain under 4 meV more in the first or 8 meV in the second, and that gain is counted. One that runs out of steps may have up to 50 meV left. The size correction (after Kumagai and Oba) uses a static permittivity of 44.", "Aligned by the mean electrostatic potential, HSE06's valence-band top lies 0.44 eV below r²SCAN's, and its conduction-band bottom 0.12 eV above r²SCAN's, whose gap is 1.01 eV with the supercell's settings. Unless it is said below, a deep level stays put while those edges move, so its depth changes by that edge's shift.", "At a charge of +1, with one unpaired electron and 74% of the atoms' spin on one Cr, it has 6 N at 1.88 to 2.25 Å, where Zr had 8 N at 2.22 to 2.49 Å (of which 2 N are now 2.90 to 3.01 Å away), and lies 0.4 Å off the site. At a charge of 0, with two unpaired electrons and 85% of the atoms' spin on one Cr, it has 6 N at 2.05 to 2.15 Å, where Zr had 8 N at 2.22 to 2.49 Å (of which 2 N are now 2.93 Å away), and lies 0.4 Å off the site. At a charge of −1, with three unpaired electrons and 92% of the atoms' spin on one Cr, it has 6 N at 2.10 to 2.25 Å, where Zr had 8 N at 2.22 to 2.49 Å (of which 2 N are now 3.04 Å away), and lies 0.5 Å off the site.", "By these energies the crystal can't form from N₂ at 1000 K and 1 bar (−1.03 eV for N), so, of the growths that its competing phases allow, the one that needs the least of that gas is taken, whether or not it is the best. These energies put the crystal 32 meV per atom above its competing phases of other formulas, so it is taken as level with them, which narrows the chemical potentials' range or fixes them.", "At a charge of 0 the defect can capture an electron from the conduction-band bottom, which frees 1.00 eV. The atoms then move, by 1.6 amu^½ Å in mass-weighted distance, and give 0.48 eV to phonons, so the emission peaks at 0.52 eV. Of that relaxation, 0.15 eV is the correction for the cell's size, mostly for the ions' polarisation beyond it. The motion and its forces are only those within the cell. By the forces that set off that motion, the phonons' mean energy is 57 meV, and so the Huang–Rhys factor is 8.3. That makes the band 0.39 eV wide at half its height in the cold, and 0.43 eV at 300 K. The two states' parabolas cross 0.14 eV up, which is the classical barrier to capture without light. Any error in HSE06's gap passes into these energies. Stiff modes rule the phonons' mean energy, so the Huang–Rhys factor is a lower bound. This isn't the light of a transition within Cr's own d or f shells, which wasn't calculated. In our tests in GaN, this method's emission peaks were 0.15 to 0.9 eV too low.", "At a charge of +2, where it isn't stable, the last carriers may be the band's own, which only so small a cell holds near the defect. The level (+1/0) lies inside r²SCAN's own valence band, and would leave the gap if it moved with that edge to HSE06's. The charge 0 is stable by only 0.12 eV, which is within this method's error, so it may not be stable at all. Only the nearest neighbours are listed, so longer bonds may be left out.", "The remaining notes are on the crystal's structure and ground state.", "The crystal lies 61 meV per atom above another structure of this formula, one from the Materials Project in space group Pnma.", "At its size, the gap in r²SCAN is typically 20 to 40% too narrow, by our tests, and can be under half the real one."]}, "run_times": {"this_property": ["Our DFT code, r²SCAN single point (14 atoms, 4×4×4 k-mesh): 8 s on 4 vCPUs (AMD EPYC).", "Our DFT code, HSE06 single point with band energies (14 atoms, 5×5×5 k-mesh, bands at 1 k-point): 42 s on 16 vCPUs (AMD EPYC).", "Our DFT code, r²SCAN single point with band energies (14 atoms, 5×5×5 k-mesh, bands at 4 k-points): 7 s on 4 vCPUs (AMD EPYC).", "Our DFT code, r²SCAN DFPT Γ-point phonons, permittivity and Born charges with their ground state (14 atoms, 6×6×6 k-mesh, further k-points of its own for the field's response): 42 s on 16 vCPUs (AMD EPYC).", "pydefect, finite-size charge corrections, 26 runs: 2 to 3 s each on 4 vCPUs, summing to 62 s.", "Its runs, timed or not, include those on the perfect crystal, and any on an element, but not those behind its hull of competing phases."]}}